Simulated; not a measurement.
{"formula": "HfSe3", "space_group": "P2_1/m", "property": "vacancy", "of": {"defect": "Se vacancy", "site": ["Se", "2e", 0.047, 0.25, 0.8259], "charge": 0}, "method": {"name": "r²SCAN+rVV10 supercell, relaxed in a fixed cell", "program": "dft", "known_error": "In 25 pure metals the vacancy's energy was 0.3 eV from the measured one on average and up to 1.1 eV off, and five vacancies other than O's in compounds with a gap were 0.2 to 1.1 eV too low; no alloy or metallic compound was checked, and of magnetic compounds only two oxides, whose O vacancies were 0.3 and 0.9 eV too high."}, "notes": ["It is in a supercell of 64 atoms that repeats every 12.0 Å.", "In the compound the chemical potential of Se is at most its element's, and wherever it is lower, the vacancy costs less by as much.", "Only the neutral defect was calculated, though in a crystal with a gap a charged one may cost less.", "An element's sites are numbered in the order in which the structure lists them.", "The values leave out spin–orbit coupling.", "The remaining notes are on the crystal's structure and ground state.", "With spin–orbit coupling a gap in r²SCAN+rVV10 is usually too narrow, so it needn't be nearer the real one than the gap without."], "caution": "The crystal's structure or ground state is in some doubt; see the notes after the results.", "values": {"formation_energy_with_its_atom_put_in_its_element_eV": 0.46, "the_same_with_no_atom_moved_eV": 1.25, "element_as": "trigonal Se (space group P3_121)", "change_of_net_moment_muB": 0.0}, "structure": {"cell": {"a": 5.404, "b": 3.726, "c": 9.464, "beta": 97.66}, "sites": [["Hf", "2e", 0.214, 0.25, 0.3435], ["Se", "2e", 0.047, 0.25, 0.8259], ["Se", "2e", 0.6117, 0.25, 0.8307], ["Se", "2e", 0.7372, 0.25, 0.4469]], "relaxed_in": "r²SCAN+rVV10", "starting_structure": "a calculated one from the Materials Project"}, "ground_state": {"method": "r²SCAN+rVV10", "program": "dft", "energy_above_hull_meV_per_atom": 0, "magnetic_order": "none"}, "notes_on_the_results": {"notes": ["Of the sites that DFT relaxed, the cheapest is Se1.", "Relaxing moves the nearest atoms: 1 Se by 1.18 Å inwards; 2 Hf by 0.07 Å outwards.", "The crystal's gap in r²SCAN+rVV10 is 0.52 eV, and the vacancy leaves no level deep in it, and no free electrons or holes.", "A learned potential (PET-OMat) gave DFT its first guesses, and found no other low minimum by pushing the atoms around this vacancy. From the undistorted crystal, DFT reached the same energy. Also relaxed: Se2, at the same energy (its largest move is Se's 1.19 Å). A further site was relaxed only with that potential, which puts Se3 higher, though it can misrank them.", "The remaining notes are on the crystal's structure and ground state.", "At its size, the gap in r²SCAN+rVV10 is typically 20 to 40% too narrow, by our tests, and can be under half the real one."]}, "run_times": {"this_property": ["The learned potential PET-OMat, relaxations of a supercell with a vacancy (63 atoms, 3 defect positions): 42 s on 16 vCPUs (AMD EPYC).", "r²SCAN+rVV10 relaxation in a fixed cell, 5 runs (2×2×2 k-mesh): from 59 s (64 atoms, 5 steps) to 2.2 min (63 atoms, 11 steps) on 16 vCPUs (AMD EPYC), summing to 8.1 min.", "r²SCAN+rVV10 single point, 12 runs (63 atoms): from 35 s (2×2×2 k-mesh) to 2.0 min (3×3×3 k-mesh) on 16 vCPUs (AMD EPYC), summing to 16 min.", "r²SCAN+rVV10 single point, 2 runs (8 atoms): 16 s (64 k-points) and 30 s (216 k-points) on 4 vCPUs (AMD EPYC).", "Together these used 6.6 vCPU-hours.", "Its runs, timed or not, include those on the perfect crystal, but not any shared ones behind its element's energy."]}}